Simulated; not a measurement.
{"formula": "AgVSe2", "space_group": "Pbcm", "property": "orbital make-up of the electronic states", "method": {"name": "r²SCAN, with Löwdin's projections of the states", "program": "our DFT code", "known_error": "In our tests on 61 crystals, our DFT code and VASP agreed within 0.05 eV on a centre and 1 point on a share nine times in ten, but another choice of orbitals often changes a share by 10 to 60% of itself, and typically moves a centre by 0.1 eV, or by 0.3 for an early metal's d and 0.7 for a metal's p."}, "notes": ["Our DFT code projects the states on free atoms' orbitals, made orthogonal by Löwdin's method, and our own script averages over energy, so counts and shares are approximate.", "A shell's centre is the mean energy of the middle 80% of its filled states, over all its element's atoms, and its marks are the means around their 10% and 90% points. Its count includes its share of the bonds, so a formally empty shell has one too.", "Energies are from the valence-band top, and states are counted down to −12 eV, or −17 for V 3d and Se 4p. A shell may have gaps between its marks, so its centre is a mean and needn't be a level. Weight in a distant band can pull a mark far out, and the centre too.", "The shares of the highest filled and the lowest empty state are means over any states that are degenerate with them. Those within 0.3 eV can differ, since a flatter band nearby can outweigh that state.", "The rest of the states lies in shells that aren't named, such as most elements' outer s, or in no orbital, as between the atoms. Most metals' empty p shells aren't projected on, so their neighbours' counts and shares take in part of that weight.", "These states are calculated without spin–orbit coupling, which would split Se 4p.", "The remaining notes are on the crystal's structure and ground state.", "r²SCAN can choose the wrong magnetic order, or give one to a crystal that really has none."], "caution": "The crystal's structure or ground state is in some doubt; see the notes after the results.", "values": {"filled_shells": {"Ag 4d": {"electrons_per_atom": 9.8, "centre_eV": -4.45, "lower_mark_eV": -5.5, "upper_mark_eV": -3.4}, "V 3d": {"electrons_per_atom": 3.8, "centre_eV": -1.88, "lower_mark_eV": -5.3, "upper_mark_eV": -0.2}, "Se 4p": {"electrons_per_atom": 4.6, "centre_eV": -3.54, "lower_mark_eV": -5.9, "upper_mark_eV": -1.7}}, "shares_within_0.3_eV_of_the_valence_band_top_percent": {"V 3d": 76, "Se 4p": 16, "Ag 4d": 1, "the rest": 7}, "shares_within_0.3_eV_of_the_conduction_band_bottom_percent": {"V 3d": 64, "Se 4p": 17, "Ag 4d": 2, "the rest": 18}, "shares_of_the_highest_filled_state_percent": {"V 3d": 81, "Se 4p": 14, "Ag 4d": 1, "the rest": 4}, "shares_of_the_lowest_empty_state_percent": {"V 3d": 57, "Se 4p": 13, "Ag 4d": 2, "the rest": 28}}, "structure": {"cell": {"a": 3.498, "b": 6.048, "c": 16.023}, "sites": [["Ag", "4c", 0.2405, 0.25, 0], ["V", "4d", 0.255, 0.5656, 0.25], ["Se", "8e", 0.247, 0.2334, 0.1554]], "relaxed_in": "r²SCAN", "starting_structure": "a calculated one from the Alexandria database"}, "ground_state": {"method": "r²SCAN", "program": "our DFT code", "energy_above_hull_meV_per_atom": 85, "magnetic_order": "antiferromagnetic"}, "notes_on_the_results": {"notes": ["The remaining notes are on the crystal's structure and ground state.", "The crystal's relaxation began in space group P6_3/mmc with 8 atoms in the primitive cell, and didn't keep that symmetry.", "Another structure of this formula, one built by analogy with a form of AgCrSe₂, in space group Cm, lies 26 meV per atom below the crystal.", "A non-collinear magnetic order, of which none was calculated, is likely to be lower.", "Without a U, the gap in r²SCAN of a compound with moments on an open d shell can be several times too narrow."]}, "run_times": {"this_property": ["Our DFT code, r²SCAN single point with density of states (32 atoms, 75 k-points, 288-point k-mesh for the density of states, spin-polarised): 4.4 min on 16 vCPUs (Intel Xeon)."]}}